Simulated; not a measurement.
{"material": "Pd₃P on SiGe(110)", "family": "metallic compounds on silicon and germanium", "design": {"semiconductor": "SiGe", "face": "(110)", "contact": "Pd3P"}, "name": "Pd₃P on SiGe(110)", "semiconductor": "SiGe", "semiconductor_face": "(110)", "contact": "Pd3P", "contact_structure": "relaxed from COD 1539070", "contact_space_group": "Pnma", "spin": "none, so any magnetic order is left out", "terminating_element": null, "segregated_element": null, "method": "Periodic cells of alternating semiconductor and contact, each with two interfaces and its own orientation of the contact, which takes the strain. The learned potential PET-MAD chose each cell's endings and arrangement. Our DFT code then relaxed all but the semiconductor's middle in r²SCAN (PAW, 480 eV). A barrier joins r²SCAN's Fermi level to the bulk's HSE06 band edges through the electrostatic potential in that middle, with spin–orbit coupling in the valence edge. It and the interface energy are means of the cell's two interfaces. The interface energy is against the bulk semiconductor and the strained contact, whose strain energy is the learned potential's, at the chemical potentials given, which are in the middle of any range that is left free, and against the pure element for any added atoms. That with no reservoir has each cell at the potentials that favour it least, of those that the two crystals allow. A relaxation has settled once its forces are under 0.12 eV/Å and the next step promises under 0.03 eV, or once they are under 0.35 eV/Å and two steps have gained under 0.03 eV.", "check_against_measurements": {"summary": "This method failed its comparison with measurements on such contacts. Against published barriers of 12 compound contacts on Si and Ge, half of them sputtered nitrides and most with one reading, it was 0.30 eV off (root mean square). The difference between two contacts was 0.36 eV off, which is worse than the 0.26 eV of predicting none, and had the right sign in only 7 of 18 pairs that differ by 0.2 eV or more. Three of the nitrides, including the worst miss, had an amorphous layer at the interface, which the calculation lacks, but it fails without them too. SiGe and interface energies are unchecked. So these values are this method's, and aren't known to be a real contact's.", "properties": {}}, "notes": ["every interface is clean and at 0 K; the search lets the outer 3 to 4 Å of each crystal mix, which for a reactive metal can take up most or all of the contact, as that may be only 11 Å thick", "the search is short and can miss the lowest arrangement, and the barriers have no image lowering or band bending", "the k-mesh is shifted to leave out the zone's centre, so states at a band's very edge aren't sampled; a negative barrier means that the Fermi level lies in the band, and its size is rough", "VASP supplied the band edges' small steps from the k-mesh to the true extrema, and the spin–orbit shift", "SiGe is an ordered crystal, which stands for the alloy with equal parts"], "caution": "Some of these results are doubtful; see the notes after them.", "electron_barrier_eV": 0.75, "hole_barrier_eV": 0.28, "hse06_band_gap_eV": 1.03, "interface_energy_J_per_m2": 0.09, "interface_energy_with_no_reservoir_J_per_m2": 0.66, "values_are": "means over the cells", "cells_without_a_result": 0, "barrier_standard_error_eV": 0.1, "barrier_standard_error_is": "from the 0.14 eV by which such a contact's cells usually scatter", "chemical_potentials_against_the_elements_eV": {"Si": 0.01, "Ge": 0.01, "Pd": -0.34, "P": -1.05}, "cells": [{"contact_face": "(010)", "contact_strains_percent": [6.2, -2.2], "area_angstrom2": 65.2, "formula": "Ge38P12Pd47Si39", "electron_barrier_eV": 0.69, "hole_barrier_eV": 0.34, "interface_energy_J_per_m2": -0.0, "rough_electron_barriers_at_the_semiconductors_upper_and_lower_faces_from_the_field_in_its_middle_eV": [0.51, 0.87], "k_mesh": [6, 2, 1], "largest_force_eV_per_angstrom": 0.058, "relaxation_settled": true, "thickest_mixed_layer_angstrom": 1.8, "contact_atoms": 59, "contact_atoms_over_3.6_angstrom_from_the_semiconductors": 29, "structure_from_the_learned_potential": {"lattice_angstrom": [[0.0, 5.545, 0.0], [-11.762, 0.0, 0.0], [5.937, -2.529, 38.148]], "species": ["P", "P", "P", "P", "Pd", "Pd", "Pd", "Pd", "Pd", "Pd", "Pd", "Pd", "Si", "Pd", "Pd", "Ge", "Si", "Pd", "Ge", "Pd", "Si", "Ge", "Pd", "Ge", "Si", "Si", "Ge", "Ge", "Si", "Si", "Ge", "Ge", "Si", "Si", "Ge", "Si", "Si", "Si", "Ge", "Ge", "Ge", "Si", "Si", "Si", "Ge", "Ge", "Ge", "Si", "Si", "Si", "Ge", "Ge", "Ge", "Si", "Si", "Si", "Ge", "Ge", "Ge", "Si", "Si", "Si", "Ge", "Ge", "Ge", "Si", "Si", "Si", "Ge", "Ge", "Ge", "Si", "Si", "Si", "Ge", "Ge", "Ge", "Ge", "Si", "Ge", "Si", "Ge", "Si", "Ge", "Si", "Si", "Ge", "Si", "Ge", "Ge", "Pd", "Pd", "Pd", "Pd", "Pd", "Pd", "Ge", "Si", "Si", "Si", "Pd", "Pd", "Pd", "Pd", "Pd", "Pd", "Pd", "Pd", "P", "P", "P", "P", "Pd", "Pd", "Pd", "Pd", "Pd", "Pd", "Pd", "Pd", "Pd", "Pd", "P", "P", "P", "P", "Pd", "Pd", "Pd", "Pd", "Pd", "Pd", "Pd", "Pd", "Pd", "Pd"], "cartesian_positions_angstrom": [[-1.179, 2.828, -15.766], [-7.164, 3.086, -15.729], [-4.21, 5.199, -15.732], [-10.125, 5.391, -15.515], [-2.124, 0.636, -15.587], [-10.696, 2.117, -15.329], [-5.248, 1.816, -15.312], [-8.042, 0.994, -15.126], [-3.058, 3.625, -14.277], [-8.661, 3.962, -14.115], [-5.831, 4.385, -14.078], [-0.947, 2.07, -13.48], [-6.426, 0.982, -13.331], [-10.726, 5.507, -13.215], [-3.762, 0.75, -13.195], [-1.425, 5.22, -13.279], [-10.527, 2.932, -12.876], [-8.516, 1.866, -12.197], [-7.454, 4.154, -11.902], [-5.546, 2.605, -11.899], [-2.666, 2.372, -11.805], [-3.907, 4.435, -11.587], [-0.559, 3.82, -11.484], [-9.811, 1.378, -10.052], [-7.818, 5.548, -9.919], [-11.796, 5.529, -9.956], [-5.863, 1.417, -9.785], [-1.951, 1.424, -9.692], [-3.913, 0.068, -9.544], [-9.797, 2.74, -7.998], [-7.86, 4.161, -7.914], [-11.712, 4.208, -7.91], [-5.918, 2.771, -7.823], [-1.914, 2.828, -7.789], [-3.932, 4.107, -7.726], [0.036, -0.006, -5.899], [-7.871, -0.019, -5.916], [-3.92, 0.021, -5.847], [-1.928, 1.38, -5.873], [-9.796, 1.422, -5.938], [-5.907, 1.371, -5.873], [-9.802, 2.772, -3.921], [-5.881, 2.772, -3.921], [-1.96, 2.772, -3.921], [0.0, 4.158, -3.921], [-7.841, 4.158, -3.921], [-3.921, 4.158, -3.921], [-7.841, 0.0, -1.96], [-3.921, 0.0, -1.96], [0.0, 0.0, -1.96], [-9.802, 1.386, -1.96], [-5.881, 1.386, -1.96], [-1.96, 1.386, -1.96], [-5.881, 2.772, 0.0], [-1.96, 2.772, 0.0], [-9.802, 2.772, 0.0], [-7.841, 4.158, 0.0], [-3.921, 4.158, 0.0], [0.0, 4.158, 0.0], [-3.921, 0.0, 1.96], [0.0, 0.0, 1.96], [-7.841, 0.0, 1.96], [-5.881, 1.386, 1.96], [-1.96, 1.386, 1.96], [-9.802, 1.386, 1.96], [-1.96, 2.772, 3.921], [-9.802, 2.772, 3.921], [-5.881, 2.772, 3.921], [-3.921, 4.158, 3.921], [0.0, 4.158, 3.921], [-7.841, 4.158, 3.921], [-0.018, -0.023, 5.932], [-7.834, 0.01, 5.862], [-3.923, 0.017, 5.867], [-1.962, 1.389, 5.907], [-9.816, 1.368, 5.864], [-5.875, 1.383, 5.886], [-7.787, 4.126, 7.766], [-9.783, 2.78, 7.793], [-3.94, 4.199, 7.805], [-2.023, 2.771, 7.884], [-0.028, 4.115, 7.911], [-5.841, 2.745, 7.865], [-9.788, 1.287, 9.63], [-7.931, 5.259, 9.853], [-3.997, 5.268, 9.961], [-2.517, 1.828, 10.051], [-11.712, 5.205, 10.072], [-5.5, 1.804, 10.076], [-9.1, 3.694, 11.185], [-11.675, 1.673, 11.316], [-5.994, 5.251, 11.416], [-7.964, 1.569, 11.478], [-2.054, 5.367, 11.455], [-4.048, 3.32, 11.478], [-11.152, 4.391, 12.2], [-1.61, 3.138, 12.39], [-6.506, 3.199, 12.486], [-9.972, 0.95, 12.898], [-3.989, 5.222, 13.088], [-8.253, 4.919, 13.43], [-5.452, 1.454, 13.781], [-2.662, 1.5, 13.875], [-11.623, 2.253, 14.065], [-8.125, 2.224, 14.198], [-2.3, 4.252, 14.704], [-5.715, 4.208, 14.607], [-10.756, 5.182, 14.9], [-9.881, 3.098, 15.45], [-1.049, 0.607, 15.468], [-7.113, 0.405, 15.376], [-4.028, 2.747, 15.42], [0.003, 2.258, 16.743], [-6.013, 2.124, 16.565], [-8.981, 1.136, 16.607], [-3.054, 1.017, 16.635], [-9.821, 4.063, 17.57], [-3.963, 3.919, 17.484], [-1.0, 4.902, 17.518], [-6.9, 4.869, 17.457], [-1.952, 2.277, 18.912], [-7.779, 2.311, 18.903], [-11.62, 3.251, 18.952], [-5.677, 3.216, 18.897], [-8.641, 0.115, 18.877], [-2.808, 0.05, 18.907], [-10.763, 1.034, 19.04], [-4.896, 1.01, 18.906], [-9.85, 3.923, 20.319], [-3.966, 3.949, 20.325], [-1.072, 4.956, 20.319], [-6.872, 4.831, 20.22], [-8.871, 1.042, 21.156], [-3.116, 1.215, 21.238], [-0.249, 2.323, 21.265], [-5.934, 2.099, 21.319]]}, "structure_relaxed_in_r2scan": {"lattice_angstrom": [[0.0, 5.545, 0.0], [-11.762, 0.0, 0.0], [5.866, -2.483, 38.131]], "species": ["P", "P", "P", "P", "Pd", "Pd", "Pd", "Pd", "Pd", "Pd", "Pd", "Pd", "Si", "Pd", "Pd", "Ge", "Si", "Pd", "Ge", "Pd", "Si", "Ge", "Pd", "Ge", "Si", "Si", "Ge", "Ge", "Si", "Si", "Ge", "Ge", "Si", "Si", "Ge", "Si", "Si", "Si", "Ge", "Ge", "Ge", "Si", "Si", "Si", "Ge", "Ge", "Ge", "Si", "Si", "Si", "Ge", "Ge", "Ge", "Si", "Si", "Si", "Ge", "Ge", "Ge", "Si", "Si", "Si", "Ge", "Ge", "Ge", "Si", "Si", "Si", "Ge", "Ge", "Ge", "Si", "Si", "Si", "Ge", "Ge", "Ge", "Ge", "Si", "Ge", "Si", "Ge", "Si", "Ge", "Si", "Si", "Ge", "Si", "Ge", "Ge", "Pd", "Pd", "Pd", "Pd", "Pd", "Pd", "Ge", "Si", "Si", "Si", "Pd", "Pd", "Pd", "Pd", "Pd", "Pd", "Pd", "Pd", "P", "P", "P", "P", "Pd", "Pd", "Pd", "Pd", "Pd", "Pd", "Pd", "Pd", "Pd", "Pd", "P", "P", "P", "P", "Pd", "Pd", "Pd", "Pd", "Pd", "Pd", "Pd", "Pd", "Pd", "Pd"], "cartesian_positions_angstrom": [[-1.19, 2.731, -15.731], [-7.15, 3.072, -15.723], [-4.123, 5.203, -15.711], [-10.046, 5.369, -15.564], [-1.984, 0.505, -15.531], [-10.678, 2.084, -15.299], [-5.285, 1.764, -15.368], [-8.018, 0.978, -15.062], [-3.046, 3.578, -14.262], [-8.645, 3.944, -14.07], [-5.811, 4.402, -14.084], [-0.939, 2.008, -13.434], [-6.334, 0.996, -13.307], [-10.746, 5.475, -13.28], [-3.768, 0.791, -13.275], [-1.488, 5.193, -13.101], [-10.476, 2.831, -12.829], [-8.436, 1.821, -12.18], [-7.428, 4.124, -11.843], [-5.46, 2.643, -11.909], [-2.689, 2.402, -11.8], [-3.824, 4.504, -11.576], [-0.466, 3.781, -11.463], [-9.861, 1.412, -10.07], [-7.85, 5.553, -9.901], [-11.818, 5.521, -9.933], [-5.917, 1.448, -9.794], [-1.98, 1.428, -9.699], [-3.955, 0.104, -9.532], [-9.821, 2.748, -7.982], [-7.885, 4.172, -7.893], [-11.739, 4.214, -7.888], [-5.94, 2.783, -7.817], [-1.941, 2.833, -7.792], [-3.957, 4.123, -7.736], [0.02, 0.003, -5.886], [-7.882, -0.008, -5.904], [-3.932, 0.024, -5.845], [-1.945, 1.387, -5.876], [-9.81, 1.42, -5.935], [-5.917, 1.374, -5.873], [-9.802, 2.772, -3.921], [-5.881, 2.772, -3.921], [-1.96, 2.772, -3.921], [0.0, 4.158, -3.921], [-7.841, 4.158, -3.921], [-3.921, 4.158, -3.921], [-7.841, 0.0, -1.96], [-3.921, 0.0, -1.96], [0.0, 0.0, -1.96], [-9.802, 1.386, -1.96], [-5.881, 1.386, -1.96], [-1.96, 1.386, -1.96], [-5.881, 2.772, 0.0], [-1.96, 2.772, 0.0], [-9.802, 2.772, 0.0], [-7.841, 4.158, 0.0], [-3.921, 4.158, 0.0], [0.0, 4.158, 0.0], [-3.921, 0.0, 1.96], [0.0, 0.0, 1.96], [-7.841, 0.0, 1.96], [-5.881, 1.386, 1.96], [-1.96, 1.386, 1.96], [-9.802, 1.386, 1.96], [-1.96, 2.772, 3.921], [-9.802, 2.772, 3.921], [-5.881, 2.772, 3.921], [-3.921, 4.158, 3.921], [0.0, 4.158, 3.921], [-7.841, 4.158, 3.921], [-0.012, -0.019, 5.923], [-7.816, 0.017, 5.852], [-3.912, 0.026, 5.854], [-1.953, 1.394, 5.907], [-9.808, 1.359, 5.851], [-5.863, 1.386, 5.877], [-7.762, 4.139, 7.755], [-9.757, 2.79, 7.751], [-3.934, 4.208, 7.793], [-2.022, 2.783, 7.878], [-0.008, 4.122, 7.908], [-5.82, 2.745, 7.847], [-9.732, 1.25, 9.578], [-7.924, 5.17, 9.889], [-3.981, 5.287, 9.95], [-2.567, 1.86, 10.05], [-11.643, 5.228, 10.063], [-5.437, 1.834, 10.079], [-9.275, 3.565, 10.984], [-11.637, 1.721, 11.288], [-5.969, 5.225, 11.37], [-7.936, 1.553, 11.433], [-1.992, 5.364, 11.337], [-4.004, 3.334, 11.526], [-11.134, 4.404, 12.221], [-1.564, 3.187, 12.457], [-6.575, 3.211, 12.449], [-9.944, 0.899, 12.868], [-3.959, 5.374, 12.922], [-8.23, 4.882, 13.48], [-5.448, 1.511, 13.811], [-2.659, 1.559, 13.927], [-11.594, 2.154, 14.04], [-8.159, 2.166, 14.152], [-2.622, 4.377, 14.696], [-5.602, 4.28, 14.453], [-10.715, 5.139, 14.936], [-9.903, 3.029, 15.48], [-1.041, 0.535, 15.46], [-7.103, 0.375, 15.378], [-4.096, 2.72, 15.453], [-0.007, 2.201, 16.735], [-6.089, 2.212, 16.52], [-8.946, 1.129, 16.623], [-3.04, 1.029, 16.662], [-9.847, 4.057, 17.585], [-3.964, 3.906, 17.483], [-1.034, 4.815, 17.474], [-6.925, 4.855, 17.457], [-1.934, 2.278, 18.924], [-7.783, 2.293, 18.91], [-11.61, 3.263, 18.988], [-5.702, 3.226, 18.85], [-8.642, 0.096, 18.892], [-2.819, 0.057, 18.896], [-10.771, 1.027, 19.037], [-4.921, 1.019, 18.891], [-9.815, 3.947, 20.338], [-4.016, 3.972, 20.319], [-1.106, 4.941, 20.304], [-6.89, 4.781, 20.242], [-8.862, 1.08, 21.146], [-3.151, 1.22, 21.222], [-0.236, 2.323, 21.281], [-5.94, 2.019, 21.338]]}}, {"contact_face": "(100)", "contact_strains_percent": [6.2, 5.1], "area_angstrom2": 43.5, "formula": "Ge26P10Pd40Si24", "electron_barrier_eV": 0.81, "hole_barrier_eV": 0.22, "interface_energy_J_per_m2": 0.18, "rough_electron_barriers_at_the_semiconductors_upper_and_lower_faces_from_the_field_in_its_middle_eV": [0.74, 0.88], "depth_of_the_deepest_atom_whose_bonding_differs_from_the_bulks_angstrom": 5.9, "k_mesh": [6, 4, 1], "largest_force_eV_per_angstrom": 0.044, "relaxation_settled": true, "thickest_mixed_layer_angstrom": 5.0, "contact_atoms": 50, "contact_atoms_over_3.6_angstrom_from_the_semiconductors": 23, "structure_from_the_learned_potential": {"lattice_angstrom": [[0.0, 5.545, 0.0], [-7.841, 0.0, 0.0], [-0.699, 2.254, 41.008]], "species": ["P", "Pd", "Pd", "Pd", "Pd", "P", "Ge", "Ge", "Pd", "Pd", "Si", "Pd", "Pd", "Pd", "Si", "Ge", "Ge", "Si", "Pd", "Si", "Ge", "Ge", "Si", "Si", "Ge", "Ge", "Si", "Si", "Ge", "Ge", "Si", "Si", "Ge", "Ge", "Si", "Si", "Ge", "Ge", "Si", "Si", "Ge", "Ge", "Si", "Si", "Ge", "Ge", "Si", "Si", "Ge", "Ge", "Si", "Si", "Ge", "Ge", "Ge", "Ge", "Si", "Si", "Pd", "Ge", "Pd", "Pd", "Pd", "Ge", "Si", "Si", "Pd", "Pd", "P", "Pd", "Pd", "Pd", "Pd", "P", "Pd", "Pd", "P", "Pd", "Pd", "Pd", "Pd", "P", "Pd", "Pd", "P", "Pd", "Pd", "Pd", "Pd", "P", "Pd", "Pd", "P", "Pd", "Pd", "Pd", "Pd", "P", "Pd", "Pd"], "cartesian_positions_angstrom": [[-6.283, 1.87, -15.119], [-0.719, 1.032, -14.871], [-3.437, 0.165, -14.522], [-4.564, 2.979, -13.983], [-7.503, 3.398, -13.772], [-2.017, 3.977, -13.4], [-5.731, 5.172, -13.438], [-2.338, 1.659, -12.843], [-0.167, 0.183, -12.35], [-4.501, 1.023, -11.813], [-7.702, 2.406, -11.519], [-5.818, 3.946, -11.241], [-1.616, 4.016, -10.739], [-1.816, 1.306, -10.318], [-3.728, 5.032, -10.152], [-5.756, 1.775, -9.81], [-7.461, 5.482, -9.858], [-1.86, 2.744, -8.28], [-3.735, 1.14, -8.296], [-5.801, 2.804, -7.676], [-3.822, 4.115, -7.816], [0.057, 4.143, -7.798], [-3.842, 0.029, -5.888], [-0.043, 0.012, -5.876], [-5.875, 1.319, -5.815], [-1.923, 1.493, -6.008], [-1.96, 2.772, -3.921], [-5.881, 2.772, -3.921], [-3.921, 4.158, -3.921], [0.0, 4.158, -3.921], [0.0, 0.0, -1.96], [-3.921, 0.0, -1.96], [-1.96, 1.386, -1.96], [-5.881, 1.386, -1.96], [-5.881, 2.772, 0.0], [-1.96, 2.772, 0.0], [0.0, 4.158, 0.0], [-3.921, 4.158, 0.0], [-3.921, 0.0, 1.96], [0.0, 0.0, 1.96], [-5.881, 1.386, 1.96], [-1.96, 1.386, 1.96], [-1.96, 2.772, 3.921], [-5.881, 2.772, 3.921], [-3.921, 4.158, 3.921], [0.0, 4.158, 3.921], [-0.014, -0.014, 5.914], [-3.913, -0.012, 5.903], [-1.962, 1.393, 5.889], [-5.883, 1.367, 5.857], [-5.887, 2.798, 7.768], [-1.964, 2.749, 7.878], [-3.912, 4.15, 7.883], [-0.011, 4.148, 7.901], [-5.923, 1.329, 9.613], [-1.986, 1.268, 9.772], [-3.974, 5.497, 9.907], [-7.816, 5.44, 9.987], [-0.292, 2.265, 11.383], [-5.622, 2.746, 11.636], [-4.041, 4.486, 12.017], [-3.021, 1.742, 12.164], [-7.157, 4.88, 12.296], [-1.719, 3.886, 12.629], [-0.985, 0.983, 13.316], [-4.9, 0.664, 13.362], [-6.748, 1.991, 13.832], [-2.835, 5.425, 14.347], [-7.039, 4.168, 14.721], [-4.111, 2.573, 14.818], [-1.321, 3.049, 14.994], [-5.38, -0.024, 15.743], [-0.42, 0.393, 15.8], [-2.692, 1.346, 16.218], [-6.581, 2.968, 16.657], [-2.872, 4.646, 16.988], [-6.636, 0.813, 17.55], [-1.367, 2.12, 17.926], [-4.264, 1.772, 17.84], [-0.34, 4.879, 18.512], [-5.32, 4.55, 18.644], [-2.983, 3.545, 18.972], [-6.689, 1.945, 19.541], [-2.846, 0.208, 19.746], [-6.952, 4.14, 20.314], [-1.35, 3.176, 20.62], [-4.203, 2.754, 20.737], [-0.34, 0.43, 21.403], [-5.312, -0.046, 21.34], [-2.617, 1.333, 21.746], [-6.724, 2.991, 22.315], [-2.792, 4.695, 22.549], [-6.516, 0.794, 23.074], [-1.434, 2.236, 23.481], [-4.27, 1.699, 23.444], [-0.261, 4.994, 24.092], [-5.28, 4.474, 24.26], [-3.114, 3.551, 24.556], [-6.797, 1.959, 25.105], [-2.713, 0.219, 25.301]]}, "structure_relaxed_in_r2scan": {"lattice_angstrom": [[0.0, 5.545, 0.0], [-7.841, 0.0, 0.0], [-0.674, 2.23, 41.062]], "species": ["P", "Pd", "Pd", "Pd", "Pd", "P", "Ge", "Ge", "Pd", "Pd", "Si", "Pd", "Pd", "Pd", "Si", "Ge", "Ge", "Si", "Pd", "Si", "Ge", "Ge", "Si", "Si", "Ge", "Ge", "Si", "Si", "Ge", "Ge", "Si", "Si", "Ge", "Ge", "Si", "Si", "Ge", "Ge", "Si", "Si", "Ge", "Ge", "Si", "Si", "Ge", "Ge", "Si", "Si", "Ge", "Ge", "Si", "Si", "Ge", "Ge", "Ge", "Ge", "Si", "Si", "Pd", "Ge", "Pd", "Pd", "Pd", "Ge", "Si", "Si", "Pd", "Pd", "P", "Pd", "Pd", "Pd", "Pd", "P", "Pd", "Pd", "P", "Pd", "Pd", "Pd", "Pd", "P", "Pd", "Pd", "P", "Pd", "Pd", "Pd", "Pd", "P", "Pd", "Pd", "P", "Pd", "Pd", "Pd", "Pd", "P", "Pd", "Pd"], "cartesian_positions_angstrom": [[-6.339, 1.902, -15.144], [-0.739, 1.01, -14.892], [-3.516, 0.18, -14.599], [-4.615, 2.917, -13.967], [-7.562, 3.447, -13.862], [-2.113, 3.862, -13.321], [-5.711, 5.122, -13.449], [-2.374, 1.574, -12.854], [-0.137, 0.176, -12.34], [-4.543, 0.938, -11.798], [-7.814, 2.426, -11.632], [-5.902, 3.848, -11.276], [-1.54, 3.969, -10.621], [-1.801, 1.228, -10.32], [-3.773, 4.882, -10.191], [-5.78, 1.812, -9.818], [-7.422, 5.507, -9.837], [-1.908, 2.718, -8.307], [-3.786, 1.068, -8.436], [-5.776, 2.819, -7.666], [-3.819, 4.141, -7.789], [0.032, 4.112, -7.801], [-3.836, 0.041, -5.868], [-0.03, -0.005, -5.884], [-5.871, 1.324, -5.822], [-1.912, 1.486, -6.01], [-1.96, 2.772, -3.921], [-5.881, 2.772, -3.921], [-3.921, 4.158, -3.921], [0.0, 4.158, -3.921], [0.0, 0.0, -1.96], [-3.921, 0.0, -1.96], [-1.96, 1.386, -1.96], [-5.881, 1.386, -1.96], [-5.881, 2.772, 0.0], [-1.96, 2.772, 0.0], [0.0, 4.158, 0.0], [-3.921, 4.158, 0.0], [-3.921, 0.0, 1.96], [0.0, 0.0, 1.96], [-5.881, 1.386, 1.96], [-1.96, 1.386, 1.96], [-1.96, 2.772, 3.921], [-5.881, 2.772, 3.921], [-3.921, 4.158, 3.921], [0.0, 4.158, 3.921], [-0.002, -0.002, 5.906], [-3.898, -0.001, 5.89], [-1.948, 1.395, 5.878], [-5.872, 1.368, 5.848], [-5.868, 2.804, 7.748], [-1.934, 2.762, 7.859], [-3.888, 4.154, 7.857], [0.017, 4.174, 7.896], [-5.872, 1.37, 9.622], [-1.96, 1.268, 9.738], [-3.944, 5.509, 9.865], [-7.771, 5.456, 9.981], [-0.357, 2.277, 11.338], [-5.635, 2.822, 11.597], [-4.022, 4.541, 12.002], [-3.074, 1.793, 12.207], [-7.191, 4.844, 12.272], [-1.706, 3.916, 12.529], [-0.996, 0.987, 13.287], [-4.893, 0.671, 13.426], [-6.761, 2.009, 13.749], [-2.795, 5.389, 14.334], [-7.066, 4.164, 14.716], [-4.148, 2.516, 14.908], [-1.332, 3.042, 14.943], [-5.345, -0.143, 15.754], [-0.389, 0.406, 15.834], [-2.65, 1.31, 16.222], [-6.646, 2.905, 16.623], [-2.824, 4.648, 17.004], [-6.522, 0.791, 17.547], [-1.42, 2.279, 17.889], [-4.277, 1.755, 17.813], [-0.339, 5.065, 18.587], [-5.371, 4.499, 18.678], [-3.12, 3.559, 19.002], [-6.793, 1.914, 19.542], [-2.87, 0.189, 19.772], [-7.039, 4.091, 20.326], [-1.434, 3.134, 20.592], [-4.244, 2.56, 20.716], [-0.326, 0.371, 21.489], [-5.339, -0.218, 21.398], [-2.568, 1.288, 21.795], [-6.746, 2.943, 22.318], [-2.796, 4.674, 22.605], [-6.447, 0.786, 23.121], [-1.444, 2.302, 23.506], [-4.245, 1.728, 23.441], [-0.279, 5.115, 24.185], [-5.314, 4.488, 24.306], [-3.136, 3.557, 24.64], [-6.838, 1.984, 25.134], [-2.775, 0.214, 25.376]]}}], "notes_on_the_results": {"notes": ["in all of its cells the two crystals have mixed, so the interface isn't abrupt: the barrier there is that of the mixed layer found, and not of the contact's own crystal and face, and the interface energy includes the heat of that reaction, as far as this thin cell and short search let it go", "the search could add or remove atoms at the chemical potentials given, as if from a reservoir, and the interface energy includes what that gained; had the two crystals been their only source, with pure elements left over, the same cells would give 0.66 J/m², or less if those elements reacted in turn"]}, "run_times": ["structure search with the learned potential PET-MAD, 2 runs (100 to 136 atoms): 550 to 950 s each on 16 vCPUs (AMD EPYC).", "r²SCAN relaxation in our DFT code, 2 runs (100 to 136 atoms): 115 to 267 s each on 16 vCPUs (AMD EPYC).", "r²SCAN single point in our DFT code (136 atoms): 495 s on 16 vCPUs (AMD EPYC).", "r²SCAN single point in our DFT code (100 atoms): 208 s on 16 vCPUs (AMD EPYC)."]}